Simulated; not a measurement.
{"formula": "Zn4SeS3", "space_group": "P-43m", "property": "a dopant's or impurity's charge states, levels and formation energy", "of": {"defect": "interstitial H"}, "series": ["Guests between the atoms in Zn4SeS3 (P-43m)", "H between the atoms in different crystals"], "results": {"r²SCAN": {"method": {"name": "r²SCAN supercell at one k-point, searched from several starting structures in PBEsol, corrected for its size, and set against HSE06's band edges, with the energies of the states that are stable or nearly so from a larger supercell of 96 atoms", "program": "VASP 6.6.1 for the supercells and the alignment of the band edges, and our DFT code for the host's permittivities, gap in HSE06 and competing phases, with our own scripts for the search, the relaxations and the size correction", "known_error": "As it's run here, 10 levels of interstitial hydrogen were 0.07 eV from measured ones on average, or 25% of their mean depth, and mostly too deep. The tests of the method as it's run here weren't blind: the calculation, and our rules for which values count, were refined after results on those cases had been seen, though nothing was fitted to them. With earlier builds and no larger supercell, a blind test passed our mark on hydrogen in eight semiconductors, whose depths were 0.07 eV from measured ones on average (17% of the mean depth). In wide gaps hydrogen came out deep where a shallow state is also seen. Formation energies were checked only for 8 interstitial 3d metals in Si, and were 0.43 eV (16%) from measured ones on average, and mostly too low.", "formation_energies": "They are VASP's, all raised by 0.01 eV, which is our DFT code's difference from it on single points at a charge of +1, each with its own elements. That is because VASP's PAW files here are lighter."}, "values": {"host_band_gap_in_HSE06_eV": 3.03, "stable_charges": [1, -1], "transition_levels": [{"charges": "+1/-1", "above_valence_band_eV": 1.89, "below_conduction_band_eV": 1.15}], "formation_energy_with_fermi_level_at_valence_band_top_eV": {"+1": 0.44, "-1": 4.21}, "formation_energy_with_fermi_level_in_mid_gap_eV": 1.95, "growth_for_these_energies": {"favours_the_defect": "most", "chemical_potentials_from_elements_at_0_K_eV": {"H": -0.71}, "in_equilibrium_with": ["H₂ gas at 1000 K and 1 bar"]}}, "bader_charges": {"method": "Bader's partition of r²SCAN's density in our DFT code, on VASP's structures and spins, in units of e. They are usually much smaller than formal charges.", "by_the_cell's_charge": {"+1": {"guest": -0.03, "nearest_neighbours": [{"element": "S", "count": 1, "mean_charge": -0.48, "in_the_perfect_crystal": -0.97}]}, "−1": {"guest": -0.53, "nearest_neighbours": [{"element": "Zn", "count": 3, "mean_charge": 0.97, "in_the_perfect_crystal": 0.93}]}}}, "second_code": {"method": "Our DFT code repeated the stable states in r²SCAN as single points on VASP's structures and spins, with its own PAW files and its own energies of the elements. It then searched each for a lower electronic state, with the spin free and the atoms held. The structures, the band edges, any change in a larger supercell and any hydrogen-like estimate are taken from the first calculation, so those aren't checked.", "levels_above_valence_band": {"(+1/−1)": {"VASP_eV": 1.89, "dft_eV": 1.88, "difference_as_percent_of_the_gap": -0.2}}, "formation_energy_from_the_elements_in_mid_gap": {"VASP_eV": 1.23, "dft_eV": 1.24, "difference_as_percent": 1.1}, "search_by_charge": {"+1": "It found no state more than 0.05 eV lower.", "−1": "It found no state more than 0.05 eV lower."}}, "g0w0": {"method": "Our DFT code ran G₀W₀ from r²SCAN, without spin–orbit coupling, on the host's own cell, with a k-mesh of 3×3×3, and on the defect's closed shells, with the supercell's 48 sites and one k-point. A closed shell's quasiparticle gives the level with the atoms held, and our own code corrects that for the cell's size, taking its charge as a point. VASP's energy of the relaxation that follows is added where an electron leaves, and subtracted where one arrives. A level that takes several electrons at once is the mean of its steps. These levels weren't converged in the cell's size or checked against measurements, and a d or f level can depend strongly on the functional from which G₀W₀ starts.", "host's_gap_eV": 3.4, "levels": {"(+1/−1)": {"r²SCAN's_level_as_percent_of_HSE06's_gap": 62, "G₀W₀'s_level_above_its_valence_band_eV": 2.15, "as_percent_of_its_gap": 63, "steps": [{"from_charge": 1, "to_charge": 0, "G₀W₀'s_level_with_the_atoms_held_eV": 4.22, "r²SCAN's_relaxation_energy_eV": 1.26}, {"from_charge": -1, "to_charge": 0, "G₀W₀'s_level_with_the_atoms_held_eV": 0.77, "r²SCAN's_relaxation_energy_eV": 0.57, "change_in_a_larger_supercell_eV": -0.01}]}}}}, "HSE06": {"method": {"name": "HSE06 supercell at one k-point, with the atoms relaxed from where r²SCAN left them after a search in PBEsol, and corrected for its size, with r²SCAN's changes of energy in a larger supercell of 96 atoms", "program": "Our DFT code, after the semilocal runs in VASP 6.6.1, with our own scripts for the search, the relaxations and the size correction", "known_error": "As it's run here, 10 levels of interstitial hydrogen were 0.06 eV from measured ones on average, or 23% of their mean depth. The tests of the method as it's run here weren't blind: the calculation, and our rules for which values count, were refined after results on those cases had been seen, though nothing was fitted to them. With an earlier build of VASP, no larger supercell and the atoms held, a blind test passed our mark on hydrogen in eight semiconductors, whose depths were 0.09 eV from measured ones on average (20% of the mean depth). In wide gaps hydrogen came out deep where a shallow state is also seen."}, "values": {"host_band_gap_eV": 3.03, "stable_charges": [1, -1], "transition_levels": [{"charges": "+1/-1", "above_valence_band_eV": 1.94, "below_conduction_band_eV": 1.1}]}}, "DD-RSH-CAM": {"method": {"name": "DD-RSH-CAM supercell at one k-point, with the atoms relaxed from where r²SCAN left them after a search in PBEsol, and corrected for its size, with r²SCAN's changes of energy in a larger supercell of 96 atoms", "program": "Our DFT code, after the semilocal runs in VASP 6.6.1, with our own scripts for the search, the relaxations and the size correction", "known_error": "As it's run here, 10 levels of interstitial hydrogen were 0.18 eV from measured ones on average, or 67% of their mean depth, and mostly too deep. We count that as a miss. The tests of the method as it's run here weren't blind: the calculation, and our rules for which values count, were refined after results on those cases had been seen, though nothing was fitted to them. With an earlier build of VASP, no larger supercell and the atoms held, a blind test passed our mark on hydrogen in eight semiconductors, whose depths were 0.13 eV from measured ones on average (29% of the mean depth). In wide gaps hydrogen came out deep where a shallow state is also seen."}, "values": {"host_band_gap_eV": 3.71, "stable_charges": [1, -1], "transition_levels": [{"charges": "+1/-1", "above_valence_band_eV": 2.28, "below_conduction_band_eV": 1.43}]}}}, "agreement": "The functionals r²SCAN, HSE06 and DD-RSH-CAM agree that this defect can turn positive (a donor level) or negative (an acceptor level), and that it is stable at a charge of +1 and −1. A level counts here however deep it is, and needn't dope the crystal. The one level that can be compared is (+1/−1): r²SCAN, HSE06 and DD-RSH-CAM put it 62%, 64% and 61% of the way up their gaps, and differ by 3% of the gap. These results aren't independent: the hybrids start from r²SCAN's structures and spins, or from each other's, and try no other charge, and r²SCAN takes HSE06's band edges.", "formation_energy_from_the_elements_in_mid_gap": {"about": "The guest comes from its element at 0 K, and any atom that it replaces returns to its own, so no compound limits their chemical potentials. The Fermi level is in the middle of HSE06's gap, and each method has its own lowest charge there. The elements have r²SCAN's structures and magnetic orders in each method, but for weak moments and moves worth under 0.05 eV, and any change that r²SCAN found in a larger supercell is added in each. Unless it's noted otherwise, the r²SCAN and rev-vdW-DF2 values are VASP's, shifted by our DFT code's difference from it on single points in r²SCAN. The HSE06 value comes from the same code and supercells as its levels, with no dispersion forces. The rev-vdW-DF2 value comes from single points in VASP on r²SCAN's structures and spins, at each charge within 0.5 eV of the lowest in r²SCAN. HSE06's and rev-vdW-DF2's formation energies haven't been checked against measurements.", "r²SCAN": {"program": "VASP, shifted towards our DFT code", "charge": 1, "energy_eV": 1.24}, "HSE06": {"program": "our DFT code", "charge": 1, "energy_eV": 1.23, "by_charge_with_fermi_level_at_valence_band_top_eV": {"+1": -0.29, "−1": 3.59}}, "rev-vdW-DF2": {"program": "VASP, shifted towards our DFT code", "charge": 1, "energy_eV": 1.26}, "agreement": {"on_the_sign": "they agree", "spread_eV": 0.03, "spread_as_percent_of_the_mean_size": 2}}, "explaining_quantities": {"about": "These are for the first supercell, and the charges that came out stable, except those whose energy is only an estimate. Each functional relaxes from the last one's structure, and stops once it's predicted to gain under 8 meV more (16 in r²SCAN, after its first step), so distances may be a few hundredths of an Å off its own minimum, or still the last one's. One k-point can split bonds that should be equal, by as much as 6% for a soft centre in a narrow gap, and so a splitting of that size doesn't show a real distortion. A guest's move off its site may be false too. Orbitals are Kohn–Sham ones at the supercell's one k-point, which misses the band edges, and count from that functional's own valence-band top with no correction for the cell's charge, so they aren't transition levels. The nearest atoms needn't all be bonded.", "host_band_edges_on_r²SCAN's_structure_with_the_mean_potentials_aligned": {"r²SCAN": {"valence_band_top_eV": 0.0, "conduction_band_bottom_eV": 2.4}, "HSE06": {"valence_band_top_eV": -0.42, "conduction_band_bottom_eV": 2.62}}, "host_static_permittivity_in_r²SCAN_principal_values": [8.8, 8.8, 8.8], "r²SCAN": {"moments_and_shares": "within VASP's atomic spheres", "by_charge": {"+1": {"nearest_atoms_Å": {"S": [1.35], "Zn": [2.17, 2.88], "Se": [2.84]}, "largest_move_of_a_host_atom_Å": 0.75, "the_cell's_moment_μB": 0, "highest_filled_orbital": {"eV": -0.54, "percent_on_the_guest": 0}, "lowest_empty_orbital": {"eV": 3.38, "percent_on_the_guest": 8}}, "-1": {"no_atom_moved_in_this_functional": true, "nearest_atoms_Å": {"Zn": [1.88, 1.92, 1.93, 2.47]}, "largest_move_of_a_host_atom_Å": 0.37, "the_cell's_moment_μB": 0, "highest_filled_orbital": {"eV": 0.41, "percent_on_the_guest": 21}, "lowest_empty_orbital": {"eV": 3.83, "percent_on_the_guest": 0}}}}, "HSE06": {"moments_and_shares": "Hirshfeld's and Voronoi's, in our DFT code", "by_charge": {"+1": {"nearest_atoms_Å": {"S": [1.32], "Zn": [2.21, 2.88], "Se": [2.85]}, "largest_move_of_a_host_atom_Å": 0.76, "the_cell's_moment_μB": 0, "highest_filled_orbital": {"eV": -0.56, "percent_on_the_guest": 0}, "lowest_empty_orbital": {"eV": 4.15, "percent_on_the_guest": 13}}, "-1": {"no_atom_moved_in_this_functional": true, "nearest_atoms_Å": {"Zn": [1.88, 1.92, 1.93, 2.47]}, "largest_move_of_a_host_atom_Å": 0.37, "the_cell's_moment_μB": 0, "highest_filled_orbital": {"eV": 0.39, "percent_on_the_guest": 30}, "lowest_empty_orbital": {"eV": 4.51, "percent_on_the_guest": 1}}}}, "DD-RSH-CAM": {"moments_and_shares": "Hirshfeld's and Voronoi's, in our DFT code", "by_charge": {"+1": {"nearest_atoms_Å": {"S": [1.34], "Zn": [2.21, 2.87], "Se": [2.79]}, "largest_move_of_a_host_atom_Å": 0.76, "the_cell's_moment_μB": 0, "highest_filled_orbital": {"eV": -0.54, "percent_on_the_guest": 0}, "lowest_empty_orbital": {"eV": 4.78, "percent_on_the_guest": 12}}, "-1": {"nearest_atoms_Å": {"Zn": [1.9, 1.93, 1.94, 2.4]}, "largest_move_of_a_host_atom_Å": 0.37, "the_cell's_moment_μB": 0, "highest_filled_orbital": {"eV": 0.37, "percent_on_the_guest": 31}, "lowest_empty_orbital": {"eV": 5.22, "percent_on_the_guest": 1}}}}}, "structure": {"host": {"relaxed_in": "r²SCAN", "relaxed_by": "our DFT code", "cell": {"a": 5.459}, "sites": [["Zn", "4e", 0.2564, 0.2564, 0.2564], ["Se", "1a", 0, 0, 0], ["S", "3c", 0, 0.5, 0.5]], "starting_structure": "an ordered model of a disordered alloy, made by putting other elements into a structure from the Materials Project or the Crystallography Open Database and relaxing it with the learned potential PET-OMat"}, "defect_in_r²SCAN": {"supercell_vectors_Å": [[-5.459, -5.459, 5.459], [-5.459, 5.459, 5.459], [-5.459, 0.0, -10.918]], "the_16_nearest_atoms_from_the_guest_by_charge_Å": {"+1": [["S", -0.5, 0.9, 0.88], ["Zn", 1.63, -1.01, -1.02], ["Se", -0.29, -1.99, -2.0], ["Zn", -1.8, -0.67, 2.15], ["Zn", -1.81, 2.16, -0.69], ["Zn", 1.24, 2.11, 2.1], ["S", 2.53, 0.76, -2.06], ["S", 2.54, -2.06, 0.74], ["S", -3.01, 0.71, -2.02], ["S", -3.02, -2.02, 0.71], ["Zn", -1.68, -3.43, -0.6], ["Zn", -1.68, -0.58, -3.44], ["Se", -0.25, -2.0, 3.42], ["Se", -0.27, 3.44, -2.02], ["Zn", 1.09, 2.04, -3.44], ["Zn", 1.12, -3.44, 2.04]], "-1": [["Zn", -1.18, -1.04, -1.03], ["Zn", 1.06, 1.2, -1.05], ["Zn", 1.05, -1.07, 1.22], ["Zn", -1.44, 1.41, 1.43], ["S", 2.79, 0.09, 0.11], ["S", -0.09, 0.09, -2.8], ["S", -0.11, -2.81, 0.12], ["S", -0.12, 2.88, 0.13], ["S", -0.14, 0.09, 2.88], ["S", -2.89, 0.1, 0.13], ["Zn", 4.08, -1.27, -1.23], ["Zn", 1.24, -4.1, -1.24], ["Zn", 1.23, -1.27, -4.1], ["Se", -2.73, -2.55, -2.55], ["Se", 2.55, 2.73, -2.54], ["Se", 2.56, -2.56, 2.74]]}}}, "notes": {"on all the methods": ["Charges from +1 to −1 were calculated, in a supercell of 48 atoms whose images lie 9.5 Å apart. There, at one mean-value k-point, away from Γ, VASP relaxed 70 defect structures with PBEsol, and then, with r²SCAN, the best at each charge that the defect held. A relaxation stops, often at its first step in the second functional, once it is predicted to gain under 4 meV more in the first or 8 meV in the second (16 after its first step), and that gain is counted. One that runs out of steps may have up to 50 meV left. The size correction (after Kumagai and Oba) uses a static permittivity of 8.8. Of the structures in PBEsol, 48 began from random places, at charges of +1 and −1. An earlier best structure at each such charge was also relaxed further in PBEsol, towards a tolerance of 0.2 meV. Where PBEsol left other forms near the best there, the lowest few were relaxed in r²SCAN too. Last, four in PBEsol began from the best structure of a nearby charge. That stage found no clearly lower state that is counted. Since the first supercell's size can decide between close structures, two more of them, at a charge of +1, were relaxed in r²SCAN in a larger one too. No clearly lower state came of that.", "Only its likeliest places and some random ones were calculated, so a lower one may have been missed.", "Only the nearest neighbours are listed, so longer bonds may be left out.", "Every value leaves out spin–orbit coupling, which in r²SCAN narrows the host's gap by 0.05 eV (2%).", "The host was relaxed with its symmetry kept. On a coarser k-mesh that both codes took, VASP's gap with the supercell's PAW files differs from our DFT code's in HSE06 by −0.020 eV (−0.7%), and in DD-RSH-CAM by −0.018 eV (−0.5%).", "DD-RSH-CAM's share of exact exchange comes from the electronic permittivity in r²SCAN, and wasn't made self-consistent. Fitted to the screening in the random-phase approximation on r²SCAN's bands, its inverse range is 1.28 Å⁻¹.", "The search can still miss a lower structure. In 91 settled defects of a random sample, twelve further random starting structures at each charge that they held lowered the least energy at some Fermi level by over 0.1 eV in 11, in r²SCAN's first supercell. The median of those falls was 0.4 eV (17% of the gap), and the largest 1.9 eV. Counting unstable charges too, 27 of 424 states fell by over 0.1 eV. This record's search had one more round than was tested there, and how often that still misses a structure wasn't measured.", "To scale any error here, 0.1 eV is 3.3% of this crystal's gap in HSE06. The tests and other runs of ours that the methods' notes cite mostly used earlier builds of the programs."], "on r²SCAN": ["Aligned by the mean electrostatic potential, HSE06's valence-band top lies 0.42 eV below r²SCAN's, and its conduction-band bottom 0.22 eV above r²SCAN's, whose gap is 2.40 eV with the supercell's settings. Unless it is said below, a deep level stays put while those edges move, so its depth changes by that edge's shift.", "With r²SCAN, VASP also relaxed the states that are stable or nearly so in a larger supercell, of 96 atoms whose images lie 13.4 Å apart, and corrected them likewise. That changed their energies by −0.02 eV at +1, −0.02 eV at 0 and −0.03 eV at −1. The results include those changes, while the structures are the first cell's. Any other charge takes the change of the nearest one that was repeated. Counting from the valence-band top, the first cell alone gave (+1/−1) at 1.89 eV.", "The level (+1/−1) takes more than one electron at once (negative U), and there the charge 0 lies 0.51 eV higher with its electron self-trapped (and its self-interaction taken out).", "At a charge of +1, it has 1 S at 1.35 Å, and one Zn atom has moved 0.7 Å away from it. At a charge of −1, it has 3 Zn at 1.88 to 1.93 Å.", "These further numbers aren't settled. The distortion that traps the electron costs 1.19 eV, so that its light would peak at 1.20 eV.", "With the Fermi level at the valence-band top, the formation energy is 2.83 eV at a charge of 0. By these runs that charge is never stable.", "H₂ is taken as no richer than at 1000 K and 1 bar, and all else is at 0 K. ", "HSE06 often makes so wide a gap too narrow, by a few tenths of an eV or, in the widest, by over 2 eV, so levels may lie further from one edge or both than is given, and one just inside the true gap may be missed. The edges' error also passes into the formation energies of charged states, and of those with a shallow or localised carrier.", "The chemical potentials rest on energies at 0 K in r²SCAN, by our DFT code, of the elements, the host and any competing phases, each relaxed within its symmetry and searched for lower magnetic states in small cells. Those phases were picked from lists of known and predicted crystals by earlier calculations and learned potentials' estimates, so one may have been missed. Unmeasured cells that seem to be only the host with a little of the guest weren't counted."], "on HSE06": ["Our DFT code then relaxed the perfect cell and four of the defect's structures in HSE06, on the same lattice. The perfect cell's atoms hardly moved. The valence-band top and the gap of 3.03 eV are HSE06's by our DFT code for the crystal's own cell, whose atoms were relaxed likewise, but on a k-mesh and with its symmetry kept. That hardly changed the gap.", "At each structure's end our DFT code searched for a lower electronic state, with the net spin free. The atoms were held in that search, so it can miss a state that is lower only once they have moved. For the states that count it found none more than 0.03 eV lower.", "With r²SCAN, VASP also relaxed the states that are stable or nearly so in a larger supercell, of 96 atoms whose images lie 13.4 Å apart, and corrected them likewise. That changed their energies by −0.02 eV at +1, −0.02 eV at 0 and −0.03 eV at −1. HSE06 wasn't run in that cell, and its energies at those charges are given the same changes. Any other charge takes the change of the nearest one that was repeated.", "As the Fermi level rises through the gap, the defect's charge goes from +1 to −1. (+1/−1) lies 1.94 eV above the valence-band top and 1.10 eV below the conduction-band bottom. It takes more than one electron at once (negative U), and there the charge 0 lies 0.71 eV higher.", "Counting from the valence-band top, the study from r²SCAN's energies, in the same gap, has (+1/−1) at 1.89 eV.", "At a charge of +1, it has 1 S at 1.32 Å, and one Zn atom has moved 0.8 Å away from it. At a charge of −1, it has 3 Zn at 1.88 to 1.93 Å.", "The defect's own relaxation in HSE06 gained 0.00 eV at +1, 0.01 eV at 0 and 0.00 eV at −1.", "From H₂ gas at 1000 K and 1 bar, whatever else that would form, H⁺ costs 0.42 eV with the Fermi level at the valence-band top.", "HSE06 often makes so wide a gap too narrow, by a few tenths of an eV or, in the widest, by over 2 eV, so levels may lie further from one edge or both than is given, and one just inside the true gap may be missed."], "on DD-RSH-CAM": ["Our DFT code then relaxed the perfect cell and four of the defect's structures in DD-RSH-CAM, on the same lattice. The perfect cell's atoms hardly moved. The valence-band top and the gap of 3.71 eV are DD-RSH-CAM's by our DFT code for the crystal's own cell, whose atoms were relaxed likewise, but on a k-mesh and with its symmetry kept. That widened the gap by 0.01 eV. DD-RSH-CAM's share of exact exchange falls from 100% at short range to 18% at long range, which is the inverse of the crystal's electronic permittivity, and is half way between at 0.4 Å.", "At each structure's end our DFT code searched for a lower electronic state, with the net spin free. The atoms were held in that search, so it can miss a state that is lower only once they have moved. For the states that count it found none more than 0.03 eV lower.", "With r²SCAN, VASP also relaxed the states that are stable or nearly so in a larger supercell, of 96 atoms whose images lie 13.4 Å apart, and corrected them likewise. That changed their energies by −0.02 eV at +1, −0.02 eV at 0 and −0.03 eV at −1. DD-RSH-CAM wasn't run in that cell, and its energies at those charges are given the same changes. Any other charge takes the change of the nearest one that was repeated.", "As the Fermi level rises through the gap, the defect's charge goes from +1 to −1. (+1/−1) lies 2.28 eV above the valence-band top and 1.43 eV below the conduction-band bottom. It takes more than one electron at once (negative U), and there the charge 0 lies 0.72 eV higher.", "Counting from the valence-band top, the study from r²SCAN's energies, in HSE06's gap of 3.0 eV, has (+1/−1) at 1.89 eV. That puts (+1/−1) 1.15 eV below HSE06's conduction-band bottom.", "At a charge of +1, it has 1 S at 1.34 Å, and one Zn atom has moved 0.8 Å away from it. At a charge of −1, it has 3 Zn at 1.90 to 1.94 Å.", "The defect's own relaxation in DD-RSH-CAM gained 0.01 eV at +1, 0.02 eV at 0 and 0.01 eV at −1.", "From H₂ gas at 1000 K and 1 bar, whatever else that would form, H⁺ costs 0.09 eV with the Fermi level at the valence-band top."]}, "run_times": ["HSE06 single point, with a search for lower states, in our DFT code (48 atoms): 316 s on 8 vCPUs (Intel Xeon).", "HSE06 relaxation, with a search for lower states, in our DFT code, 5 runs (48 to 49 atoms): 227 to 809 s each on 8 vCPUs (AMD EPYC, Intel Xeon).", "HSE06 band edges of the host in our DFT code, 2 runs (8 atoms): 12 to 24 s each on 16 vCPUs (AMD EPYC, Intel Xeon).", "HSE06 relaxation of the host's own cell in our DFT code (8 atoms): 12 s on 8 vCPUs (AMD EPYC).", "DD-RSH-CAM single point, with a search for lower states, in our DFT code (48 atoms): 892 s on 8 vCPUs (Intel Xeon).", "DD-RSH-CAM relaxation, with a search for lower states, in our DFT code, 5 runs (48 to 49 atoms): 210 to 1,769 s each on 8 vCPUs (AMD EPYC, Intel Xeon).", "DD-RSH-CAM band edges of the host in our DFT code, 2 runs (8 atoms): 18 to 31 s each on 16 vCPUs (AMD EPYC, Intel Xeon).", "DD-RSH-CAM relaxation of the host's own cell in our DFT code (8 atoms): 11 s on 8 vCPUs (AMD EPYC).", "HSE06 single point of a reference in our DFT code (2 atoms): 5 s on 8 vCPUs (AMD EPYC).", "DD-RSH-CAM single point of a reference in our DFT code (2 atoms): 22 s on 8 vCPUs (Intel Xeon).", "r²SCAN single point, with a search for lower states, in our DFT code, 3 runs (48 to 49 atoms): 51 to 96 s each on 8 vCPUs (Intel Xeon).", "r²SCAN single point of a reference in our DFT code (2 atoms): 4 s on 8 vCPUs (AMD EPYC).", "G₀W₀ of the host in our DFT code (8 atoms): 8 s on 16 vCPUs (AMD EPYC).", "G₀W₀ of a doped supercell in our DFT code, 2 runs (49 atoms): 117 to 135 s each on 16 vCPUs (AMD EPYC, Intel Xeon)."]}